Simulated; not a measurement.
{"formula": "MnRuPtAl", "space_group": "F-43m", "property": "altermagnetism and spin splitting", "method": {"name": "r²SCAN", "program": "dft", "known_error": "Its classing of a given order agreed with a second analysis for all 137 antiferromagnets in our tests, so it is as sure as the calculated order and structure."}, "notes": ["The values leave out spin–orbit coupling.", "The remaining notes are on the crystal's structure and ground state.", "r²SCAN can give a metal moments that are too large, or that the real one lacks, and can choose the wrong order."], "caution": "The crystal's structure or ground state is in some doubt; see the notes after the results.", "values": {"is_altermagnet": false, "largest_spin_moment_within_a_sphere_μB": 3.81}, "structure": {"cell": {"a": 6.058}, "sites": [["Mn", "4a", 0, 0, 0], ["Ru", "4c", 0.25, 0.25, 0.25], ["Pt", "4d", 0.75, 0.75, 0.75], ["Al", "4b", 0.5, 0.5, 0.5]], "relaxed_in": "r²SCAN", "starting_structure": "a calculated one from the Alexandria database"}, "ground_state": {"method": "r²SCAN", "program": "dft", "energy_above_hull_meV_per_atom": 45, "magnetic_order": "antiferromagnetic"}, "notes_on_the_results": {"notes": ["In the calculated order, spins are opposed in 1/4 of the Mn–Mn pairs at 4.28 Å and in half at 6.06 Å. The real crystal's pattern can be another.", "It isn't an altermagnet, since a translation takes one spin's atoms to the other's, which makes the two spins' bands the same at every k-point. None of the orders that were searched is one.", "The remaining notes are on the crystal's structure and ground state.", "In its magnetic order, a distortion shifts atoms by up to 0.03 Å, which is averaged out in the structure that is given."]}}